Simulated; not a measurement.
{"formula": "CsKCa2Bi2", "space_group": "P4mm", "property": "spin–orbit splittings at the band edges", "method": {"name": "r²SCAN with spin–orbit coupling", "program": "dft", "known_error": "In our tests on 11 semiconductors with no atom heavier than tellurium, r²SCAN's split-off energies were typically 5% under the measured ones (in Carrier and Wei, arXiv:cond-mat/0403409), while its gaps are usually too narrow, and its spin splittings have had only one test against measurement (Sakano et al., arXiv:1205.3005)."}, "notes": ["The bands, and so the gap, were made self-consistent with spin–orbit coupling, with no atom moved.", "Coordinates of k are in the reciprocal axes of the conventional cell.", "The remaining notes are on the crystal's structure and ground state.", "Without spin–orbit coupling, the gap in r²SCAN+rVV10 of a compound of Pb, Bi or Po can be far wider than the real one, as it is in PbTe and Bi₂Te₃.", "With spin–orbit coupling a gap in r²SCAN+rVV10 is usually too narrow, so it needn't be nearer the real one than the gap without."], "structure": {"cell": {"a": 5.433, "c": 8.64}, "sites": [["Cs", "1a", 0, 0, 0], ["K", "1b", 0.5, 0.5, 0.2733], ["Ca", "2c", 0.5, 0, 0.6343], ["Bi", "1a", 0, 0, 0.4368], ["Bi", "1b", 0.5, 0.5, 0.8346]], "relaxed_in": "r²SCAN+rVV10", "starting_structure": "a calculated one from the Open Quantum Materials Database"}, "values": {"r²SCAN_gap_without_the_coupling_eV": 1.48, "r²SCAN_gap_with_the_coupling_eV": 1.13, "valence_top_at": "Z", "conduction_bottom_at": "near k = (0.01, 0.01, 0)", "valence_spin_splitting_meV": 0, "valence_spin_splitting_coefficient_α_eV_Å": "under 0.05", "conduction_spin_splitting_meV": 6, "conduction_spin_splitting_coefficient_α_eV_Å": 0.34}, "ground_state": {"method": "r²SCAN+rVV10", "program": "dft", "energy_above_hull_meV_per_atom": 14, "magnetic_order": "none"}, "notes_on_the_results": {"notes": ["Without the coupling, neither edge is a threefold level that lies clear of the other bands, so no split-off energy is given.", "Spins at the valence edge: the band's two branches lie within 1 meV of each other. Near Z they have no splitting that is linear in k, or one with a coefficient under 0.05 eV Å.", "Spins at the conduction edge: the band's two branches lie 5.8 meV apart. The edge lies 0.009 Å⁻¹ from Γ, where time reversal makes them meet, and 1.3 meV lower than the band there. Near Γ they part by 2αk, with a linear coefficient α of 0.34 eV Å across [0 0 1] and next to nothing along it. The spins circle round the point at right angles to k, in Rashba's pattern. Their component along any one axis makes up at most 50% of their squared length, with each direction of k weighted by its splitting squared. Rashba's pattern makes up 100% of the spins' squared length, with the same weights."]}, "run_times": {"this_property": ["r²SCAN single point, 2 runs (6 atoms): 7 s (36 k-points) and 15 s (150 k-points) on 4 vCPUs (Intel Xeon).", "r²SCAN single point with band energies, 2 runs (6 atoms, 36 k-points): 11 s (bands at 10 k-points) and 22 s (bands at 44 k-points) on 4 vCPUs (Intel Xeon).", "r²SCAN+SOC single point with band energies (6 atoms, 36 k-points, with a search for the band edges over many further k-points): 11 s on 16 vCPUs (AMD EPYC).", "Together these used 6.6 vCPU-minutes."]}}